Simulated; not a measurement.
{"formula": "Sr4Fe6O13", "space_group": "Iba2", "property": "band gap", "method": {"name": "HSE06, without phonons or spin–orbit coupling", "program": "dft", "known_error": "In our tests on 44 magnetic insulators of 3d metals, HSE06 missed the measured gap, mostly an edge of absorption, by 0.7 eV on average, and was usually too wide."}, "notes": ["Whether the gap is direct is judged in the zone of the magnetic cell, which is twice as large as the crystal's primitive cell and folds its bands.", "The remaining notes are on the crystal's structure and ground state.", "r²SCAN+U can choose the wrong magnetic order, or give one to a crystal that really has none."], "values": {"band_gap_eV": 2.36, "gap_type": "indirect", "least_direct_gap_eV": 2.41, "sizes_of_the_largest_moments_within_atomic_spheres_μB": {"Fe": 3.85, "O": 0.22}}, "structure": {"cell": {"a": 10.945, "b": 19.774, "c": 5.384}, "sites": [["Sr", "8c", 0.1237, 0.1556, 0], ["Sr", "8c", 0.1309, 0.3374, 0.0085], ["Fe", "8c", 0.1036, 0.4519, 0.4936], ["Fe", "8c", 0.123, 0.2555, 0.5078], ["Fe", "8c", 0.1293, 0.0334, 0.4236], ["O", "4a", 0, 0, 0.1951], ["O", "8c", 0.0035, 0.2419, 0.2514], ["O", "8c", 0.0755, 0.4539, 0.1392], ["O", "8c", 0.1144, 0.3563, 0.524], ["O", "8c", 0.1303, 0.1242, 0.5003], ["O", "8c", 0.2234, 0.036, 0.0975], ["O", "8c", 0.2475, 0.2466, 0.7612]], "relaxed_in": "r²SCAN+U (U = 2.5 eV on Fe)", "starting_structure": "a calculated one from the Materials Project"}, "ground_state": {"method": "r²SCAN+U", "program": "dft", "energy_above_hull_meV_per_atom": 26, "band_gap_eV": 1.4, "magnetic_order": "antiferromagnetic"}, "run_times": {"this_property": ["HSE06 single point with band energies (92 atoms, 6 k-points, bands at 2 k-points, spin-polarised): 3.4 min on 32 vCPUs (AMD EPYC)."]}}